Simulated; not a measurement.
{"formula": "TiPt5Be4", "space_group": "P4/mmm", "property": "orbital make-up of the electronic states", "method": {"name": "r²SCAN, with Löwdin's projections of the states", "program": "our DFT code", "known_error": "In our tests on 61 crystals, our DFT code and VASP agreed within 0.05 eV on a centre and 1 point on a share nine times in ten, but another choice of orbitals often changes a share by 10 to 60% of itself, and typically moves a centre by 0.1 eV, or by 0.3 for an early metal's d and 0.7 for a metal's p."}, "notes": ["Our DFT code projects the states on free atoms' orbitals, made orthogonal by Löwdin's method, and our own script averages over energy, so counts and shares are approximate.", "A shell's centre is the mean energy of the middle 80% of its filled states, over all its element's atoms, and its marks are the means around their 10% and 90% points. Its count includes its share of the bonds, so a formally empty shell has one too.", "Energies are from the Fermi level, and states are counted down to −12 eV, or −17 for Ti 3d. A shell may have gaps between its marks, so its centre is a mean and needn't be a level. Weight in a distant band can pull a mark far out, and the centre too.", "Densities of states are of both spins, and are converged to about 5%, except beside narrow peaks and in dips. Those at the Fermi level are averaged over about 0.1 eV, so beside a steep edge they take in its tail.", "The rest of the states lies in shells that aren't named, such as most elements' outer s, or in no orbital, as between the atoms. Most metals' empty p shells aren't projected on, so their neighbours' counts and shares take in part of that weight.", "These states are calculated without spin–orbit coupling, which would split Pt 5d.", "The remaining notes are on the crystal's structure and ground state.", "r²SCAN can give a metal moments that are too large, or that the real one lacks, and can choose the wrong order."], "caution": "The crystal's structure or ground state is in some doubt; see the notes after the results.", "structure": {"cell": {"a": 2.805, "c": 15.383}, "sites": [["Ti", "1a", 0, 0, 0], ["Pt", "1d", 0.5, 0.5, 0.5], ["Pt", "2h", 0.5, 0.5, 0.1273], ["Pt", "2h", 0.5, 0.5, 0.3149], ["Be", "2g", 0, 0, 0.2185], ["Be", "2g", 0, 0, 0.4065]], "relaxed_in": "r²SCAN", "starting_structure": "a calculated one from the Alexandria database"}, "values": {"filled_shells": {"Ti 3d": {"electrons_per_atom": 2.8, "centre_eV": -2.34, "lower_mark_eV": -5.5, "upper_mark_eV": -0.4}, "Pt 5d": {"electrons_per_atom": 8.9, "centre_eV": -4.59, "lower_mark_eV": -7.0, "upper_mark_eV": -2.4}}, "states_at_the_fermi_level_per_eV_per_atom": 0.22, "mean_states_per_eV_per_atom_in_ranges_from_the_fermi_level": {"−1.5 to 0 eV": 0.24, "−0.3 to 0 eV": 0.21, "0 to 0.3 eV": 0.28, "0 to 1.5 eV": 0.47}, "shares_at_the_fermi_level_percent": {"Pt 5d": 40, "Ti 3d": 33, "the rest": 27}, "states_at_the_fermi_level_per_eV_per_atom_of_its_element": {"Ti 3d": 0.72, "Pt 5d": 0.18}}, "ground_state": {"method": "r²SCAN", "program": "our DFT code", "energy_above_hull_meV_per_atom": 0, "magnetic_order": "antiferromagnetic"}, "notes_on_the_results": {"notes": ["Within 1.5 eV of the Fermi level the density of states, per eV and atom and averaged over about 0.1 eV, is highest (0.57) at +0.55 eV. Within 1.5 eV of the Fermi level it is lowest (0.20) at −0.40 eV.", "The remaining notes are on the crystal's structure and ground state.", "In its magnetic order, a distortion shifts atoms by up to 0.02 Å, which is averaged out in the structure that is given."]}, "run_times": {"this_property": ["Our DFT code, r²SCAN single point with density of states (40 atoms, 208 k-points, 1,127-point k-mesh for the density of states, spin-polarised): 7.1 min on 16 vCPUs (Intel Xeon)."]}}